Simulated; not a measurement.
{"fragment": "COOH", "formula": "CHO2", "covered_by": "(EtCp)*, 3 in the cell, or 1.9 a nm²", "abbreviations": {"EtCp": "ethylcyclopentadienyl, C7H9"}, "face": "Rh(111)", "about": "Part of a network of reactions for the thermal atomic layer deposition of Rh on itself. The slab was cut from the crystal at rev-vdW-DF2's lattice (a = 3.811 Å), and is 6.6 Å thick, with its lowest 50% of atoms held. In rev-vdW-DF2's tests of this slab with Cl, CO and an adatom, a finer k-mesh than the energies' moved an energy of adsorption by up to 0.01 eV (0.6%), a wider cell (where the site was the same) by 0.04 eV (2.1%), and more held layers by 0.06 eV (3.0%), where the percentages are of those energies' mean size. The clean slab has no moment in rev-vdW-DF2, but r²SCAN+rVV10 has a magnetic state that is 3 meV an atom lower, which isn't used.", "method": "Plane-wave PAW DFT in our DFT code. rev-vdW-DF2 made the structures and vibrations, from starts that learned potentials proposed, and r²SCAN+rVV10, optB88-vdW and RPBE are single points on those structures. optB88-vdW is close kin to rev-vdW-DF2, so their agreement shows little. RPBE has no dispersion, so it binds large fragments too weakly, to the slab and to each other. A star marks what is adsorbed. Energies are electronic, with no zero-point energy unless they say so. PET-MAD ran with D3 dispersion. The slab is Rh100, with its lowest 50 atoms held, in a cell of 1.57 nm² by 25 Å, with a dipole correction. Its k-mesh is 2×2 shifted for structures and 3×3 for energies, which are extrapolated from a Gaussian smearing of 0.2 eV. Each energy had a search for lower electronic states. rev-vdW-DF2's also tested for a magnet, and the other methods have spin only where it found one. In a bond or a structure the slab's atoms are marked (s) and the layer's (l), and z is from the slab's highest atom under the layer alone. Atoms count as bonded within 1.22 times the sum of their covalent radii plus 0.1 Å, and hollows of different stacking aren't told apart. Wavenumbers are with the slab held still, so by the reduced mass the stretch of a bond to one of its atoms is too low, by up to about half where that atom is much the lighter. The layer is held still too, so the stretch of a heavy atom's bond to one of its light atoms can be several times too low. The layer's copies are spectators, and whatever the equation names is added to them. Every structure has that same count, which stay whole on the slab but are arranged anew, and its energy is taken against the layer alone, as its own search arranged it, which needn't be the lowest way. What is added can squeeze the spectators into the rest of a small cell, which can cost more than on a wide face at this coverage. Only a metal atom that is added, bare or in a complex, may bond to spectators, and not if one of its ligands is their like. Any other bond to one counts as another species, and so as another step. Whether such a layer would form, or last at a process's temperature, isn't tested here.", "the_layer_alone_in_rev-vdW-DF2": {"copies_by_their_bonds": {"C to 1 Rh (×5)": 3}}, "known_errors": ["Against 9 binding energies of H, O and small molecules on Ru, Rh and Ir, derived from measurements, the mean absolute error was 0.33 eV (29% of the mean size) in rev-vdW-DF2, 0.49 (43%) in r²SCAN+rVV10, 0.33 (29%) in optB88-vdW and 0.29 (25%) in RPBE. In rev-vdW-DF2, all of them were too strong. RPBE's error is mostly that of NH₃ and two alkanes, which it binds too weakly or not at all. In rev-vdW-DF2, 7 differences between them of over 0.2 eV (0.61 on average) were 25% off, and 100% had the right sign. So rev-vdW-DF2 missed our pass mark (0.2 eV and 25%, with differences under 50% off and 85% right in sign). Trends between faces are barely tested. No measured case had a halogen, a precursor or a large ligand, or was on Mo or a compound.", "That check is of clean faces. Among spectators only two values were checked, water's binding among O on Ru and CO's barrier to burning among O on Rh (with 0.44 of a layer, against the measured 0.5), and the mean absolute error was 0.18 eV (20% of the mean size) in rev-vdW-DF2, 0.33 (37%) in r²SCAN+rVV10, 0.18 (21%) in optB88-vdW and 0.27 (30%) in RPBE. These are too few for a pass.", "A lower arrangement may exist. A fragment that is no step's reactant has seldom had such a start.", "Of 161 random states and tops on covered faces, a search twice as long from another seed found one lower by over 0.1 eV for 29 (18%), by 1.12 eV at most, and only a higher one for 25. It found one for 1 of the 2 that had none.", "In 14 random cases with no spin in the narrower cells, VASP's r²SCAN+rVV10 gave the saddles' heights over their two ends within 0.008 eV of this program's on average (1.0% of their mean size), and 0.04 eV at worst."], "search": "The learned potential PET-MAD relaxed 73 starts, and then 32 changes to the lowest. Some were set aside, as it bonded to a spectator (6 starts); a spectator broke up (1 start). Another learned potential relaxed the lowest again. DFT relaxed 4 of the proposed structures.", "reaction": "2 H2O(g) + CH4(g) → COOH* + 3.5 H2(g)", "its_energy_eV": {"covered": {"rev-vdW-DF2": 1.11, "r²SCAN+rVV10": 1.17, "optB88-vdW": 1.01, "RPBE": 2.04, "range": "1.03 eV, 77% of their mean size (0.16 eV without RPBE)", "signs": "agree"}, "clean": {"rev-vdW-DF2": 1.16, "r²SCAN+rVV10": 1.21, "optB88-vdW": 1.09, "RPBE": 2.01}}, "rise_from_the_clean_face_eV": {"rev-vdW-DF2": -0.05, "r²SCAN+rVV10": -0.03, "optB88-vdW": -0.07, "RPBE": 0.03, "range": "0.10 eV, of values near zero (0.04 eV without RPBE)", "signs": "too near zero to tell"}, "in_rev-vdW-DF2": {"bonded": "O to 1 Rh; C to 1 Rh", "bonded_on_the_clean_face": "O to 1 Rh; C to 1 Rh", "bonds_to_the_slab_Å": {"O1–Rh(s)": [2.22], "C2–Rh(s)": [1.96]}, "own_bonds_Å": {"O1–C2": 1.26, "C2–O3": 1.35, "O3–H4": 0.98}, "bader_charge_e": -0.38, "bader_charges_e": {"O1": -1.1, "C2": 1.24, "O3": -1.09, "H4": 0.57}, "work_function_eV": {"the_layer_alone": 3.77, "with_it": 3.94}, "wavenumbers_cm-1": "72 134 173 262 320 481 606 686 1087 1194 1435 3495", "to_the_nearest_spectators_Å": ["H4–H(l) 2.14", "O1–H(l) 2.24", "O3–H(l) 2.80"], "structure_Å": "O1 0.00 0.00 1.89; C2 0.62 1.08 1.66; O3 1.21 1.64 2.74; H4 1.65 2.45 2.40; Rh(s) -0.66 -0.42 -0.19; Rh(s) 0.68 1.89 -0.12; H(l) 2.58 3.80 3.78; H(l) -2.12 0.57 2.34; H(l) 3.66 0.35 2.34"}, "notes": ["Some of the clean face's values are from a cell of another width."], "run_times": ["a search for a fragment's layers with the learned potential PET-MAD (196 atoms): 5,414 s on 16 vCPUs (AMD EPYC).", "anneals by molecular dynamics, and relaxations with a learned potential, and not DFT (148 atoms): 151 s on one shared H100.", "relaxations with a learned potential, and not DFT, 2 runs (148 to 152 atoms): 2 s each on one shared H100.", "rev-vdW-DF2 relaxation of a slab in our DFT code, 8 runs (148 to 152 atoms): 274 to 813 s each on 16 vCPUs (AMD EPYC, Intel Xeon).", "rev-vdW-DF2 single point on a slab in our DFT code, with a search for lower electronic states, 4 runs (148 to 152 atoms): 108 to 1,848 s each on 16 vCPUs (AMD EPYC, Intel Xeon).", "a search for a fragment's poses with the learned potential PET-MAD (104 atoms): 664 s on 16 vCPUs (AMD EPYC).", "a search for a fragment's poses among spectators with the learned potential PET-MAD (152 atoms): 604 s on 16 vCPUs (AMD EPYC).", "r²SCAN+rVV10 single point on a slab in our DFT code, with a search for lower electronic states, 2 runs (148 to 152 atoms): 363 to 562 s each on 16 vCPUs (AMD EPYC).", "optB88-vdW single point on a slab in our DFT code, with a search for lower electronic states, 2 runs (148 to 152 atoms): 185 to 381 s each on 16 vCPUs (AMD EPYC, Intel Xeon).", "RPBE single point on a slab in our DFT code, with a search for lower electronic states, 2 runs (148 to 152 atoms): 124 to 149 s each on 16 vCPUs (AMD EPYC).", "rev-vdW-DF2 force constants of an adsorbate by finite differences in our DFT code (152 atoms): 896 s on 16 vCPUs (AMD EPYC)."]}